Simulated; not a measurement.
{"formula": "V14WMo", "space_group": "Cmmm", "property": "magnetic moments under pressure", "method": {"name": "r²SCAN, from cells of slightly less and more volume with the shape and atoms relaxed, at 0 K", "program": "dft", "known_error": "In our tests of r²SCAN on three strongly magnetic metals, the net moment's fall with pressure was within 12% of the measured one in two of them, but three times too small in YFe₂, and in 29 crystals whose d ln m/d ln V was 1 or more, another meta-GGA found no magnetic order in half, and typically differed by a factor of two in the rest."}, "notes": ["The values leave out spin–orbit coupling."], "caution": "The crystal's structure or ground state is in some doubt; see the notes after the results.", "structure": {"cell": {"a": 6.046, "b": 8.568, "c": 8.455}, "sites": [["V", "2a", 0, 0, 0], ["V", "2b", 0.5, 0, 0], ["V", "4e", 0.25, 0.25, 0], ["V", "4f", 0.25, 0.25, 0.5], ["V", "8n", 0, 0.2509, 0.242], ["V", "8o", 0.2494, 0, 0.2475], ["W", "2c", 0.5, 0, 0.5], ["Mo", "2d", 0, 0, 0.5]], "relaxed_in": "r²SCAN", "starting_structure": "a calculated one from the Alexandria database"}, "values": {"log_moment_slope_with_log_volume": 11.1, "hydrostatic_bulk_modulus_GPa": 164}, "ground_state": {"method": "r²SCAN", "program": "dft", "energy_above_hull_meV_per_atom": 13, "magnetic_order": "antiferromagnetic"}, "notes_on_the_results": {"notes": ["With 2% less and more volume (steps of 0.02 in ln V), and the shape and atoms relaxed, in the same magnetic order, the pressure changes by +3.37 and −3.17 GPa, which is a bulk modulus of 164 GPa. Each 1% of volume changes a by 0.33%, b by 0.41% and c by 0.27%.", "The integral of the spin density's size, which is 0.52 μB per atom, changes by −24.52% when squeezed and by +19.89% when stretched, so d ln m/d ln V is 11.10.", "The remaining notes are on the crystal's structure and ground state.", "Only some starts reach its moments, and DFT often gives such a metal moments that the real one lacks, so this one's may not be real.", "In its magnetic order, a distortion strains the crystal by up to 0.6%, which is averaged out in the structure that is given."]}, "run_times": {"this_property": ["r²SCAN relaxation in a fixed cell, 11 runs (32 atoms, 192 k-points, spin-polarised): from 99 s (2 steps) to 16 min (4 steps) on 16 vCPUs, summing to 73 min."]}}